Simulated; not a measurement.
{"formula": "Cu3AsO4", "space_group": "P-43m", "property": "Seebeck coefficient against doping and temperature", "of": {"carriers": "electrons"}, "method": {"name": "Boltzmann equation at a constant relaxation time, on r²SCAN's bands with spin–orbit coupling", "program": "The DFT code and BoltzTraP2 26.3.1", "known_error": "In our tests on six undoped semimetals at 300 K, it had the wrong sign in four, and missed the measured coefficients by 9 to 177 μV/K. In later tests with the DFT code on ScAs and WSi₂, whose bands overlap by over 1 eV, it had the right signs, and missed their small coefficients by up to 7 μV/K. Our only test on a doped crystal whose bands overlap by over 0.1 eV in r²SCAN was Cu₃SbSe₄, which is really a semiconductor, and there it missed measured coefficients by up to 340 μV/K."}, "notes": ["BoltzTraP2 interpolated the bands from 237 k-points that symmetry leaves distinct, and misses further points near the edges by about 1 meV.", "Each mass is that of one parabolic band with as many electrons and the same conductivity or Seebeck coefficient. Those are of the electrons alone, and count the undoped crystal's own among them.", "While one sign of carrier conducts, the coefficient depends on how the relaxation time changes with energy, and not on its length. The second set of values has scattering in proportion to the density of states, which in doped crystals missed measurements by more, nearly always falling short, and sometimes had the wrong sign. Among undoped semimetals it had the measured sign in CoSi, NbP, NbAs, TaAs and ScAs, but on r²SCAN's bands not in Fe₂VAl.", "Doping only moves the Fermi level in the static crystal's bands, which is crude at 10²¹ per cm³. Phonon drag and polarons are left out, and whether the crystal can be so doped or so heated isn't calculated.", "The remaining notes are on the crystal's structure and ground state.", "r²SCAN binds monovalent Cu in oxides too weakly against divalent Cu and the metal, by about 0.1 eV for each Cu atom in our test against measurement. So it makes Cu₂O unstable against CuO and Cu, though the real one is stable.", "r²SCAN puts Cu's and Ag's filled d levels too high, so such a compound's gap is typically 0.8 to 1.5 eV too narrow, and can close."], "caution": "Some of these results are doubtful; see the notes after them.", "values": {"net_doping_per_cm3": [1e+18, 1e+19, 1e+20, 1e+21], "seebeck_coefficient_microvolt_per_K": {"300 K": [7, 7, 6, -10], "600 K": [-8, -8, -9, -21], "900 K": [-24, -24, -25, -32]}, "seebeck_coefficient_with_scattering_by_density_of_states_microvolt_per_K": {"300 K": [-145, -144, -143, -78], "600 K": [-113, -113, -109, -64], "900 K": [-91, -91, -88, -60]}, "conductivity_over_relaxation_time_1e18_per_ohm_m_s": {"300 K": [47, 47, 47, 48], "600 K": [51, 51, 51, 54], "900 K": [56, 56, 57, 62]}, "undoped_seebeck_coefficient_microvolt_per_K": {"300 K": 7, "600 K": -8, "900 K": -24}, "undoped_seebeck_coefficient_with_scattering_by_density_of_states_microvolt_per_K": {"300 K": -145, "600 K": -113, "900 K": -91}, "undoped_conductivity_over_relaxation_time_1e18_per_ohm_m_s": {"300 K": 47, "600 K": 51, "900 K": 56}, "undoped_carriers_of_each_sign_per_cm3": {"300 K": 1e+21, "600 K": 1.2e+21, "900 K": 1.3e+21}, "fermi_level_above_the_conduction_band_bottom_eV": {"300 K": [0.37, 0.37, 0.38, 0.43], "600 K": [0.41, 0.41, 0.42, 0.48], "900 K": [0.46, 0.46, 0.47, 0.53]}, "conductivity_mass_in_electron_masses": {"300 K": [0.75, 0.75, 0.75, 0.74], "600 K": [0.75, 0.75, 0.75, 0.74], "900 K": [0.75, 0.75, 0.75, 0.75]}, "seebeck_mass_in_electron_masses": {"300 K": [0.8, 0.8, 0.8, 0.77], "600 K": [0.78, 0.78, 0.78, 0.75], "900 K": [0.76, 0.76, 0.76, 0.73]}, "highest_power_factor_over_relaxation_time_1e10_W_per_m_K2_s": {"300 K": 0.45, "600 K": 2.5, "900 K": 6.4}, "doping_at_that_power_factor_per_cm3": {"300 K": 1e+21, "600 K": 1e+21, "900 K": 1e+21}, "seebeck_coefficient_at_that_power_factor_microvolt_per_K": {"300 K": -10, "600 K": -21, "900 K": -32}, "overlap_of_these_bands_eV": 0.41}, "structure": {"cell": {"a": 4.577}, "sites": [["Cu", "3c", 0, 0.5, 0.5], ["As", "1a", 0, 0, 0], ["O", "4e", 0.2167, 0.2167, 0.2167]], "relaxed_in": "r²SCAN", "starting_structure": "a calculated one from the Open Quantum Materials Database"}, "ground_state": {"method": "r²SCAN", "program": "dft", "energy_above_hull_meV_per_atom": 161, "magnetic_order": "none"}, "notes_on_the_results": {"notes": ["The undoped crystal's own electrons and holes change the coefficient by 10 μV/K or more up to 10²¹ per cm³ at 300 K, up to 10²¹ at 600 K and up to 10²¹ at 900 K, and the second set's often at heavier doping and lower temperature too. Those values, of which some even have their sign reversed, hang on the overlap, and on giving electrons and holes the same relaxation time. r²SCAN can close a real gap. HSE06 gives these bands a gap of 0.36 eV.", "The bands have an overlap of 0.41 eV, against an overlap of 0.46 eV without spin–orbit coupling. A narrow gap or an overlap can change much with the method, and these results with it.", "Within 0.3 eV of their bottom, the conduction bands have minima at Γ (one valley).", "If the real crystal has a gap, even HSE06 may leave it too narrow or closed, since the structure was relaxed without one, which can move the bonds that set it.", "The undoped values hang on the overlap, and the coefficient above all on the assumption that electrons and holes have the same relaxation time. At 300 K the two sets disagree even in its sign, so the bands alone don't settle it.", "The highest power factor is sought among the dopings of 10¹⁷ to 10²¹ per cm³ that give the coefficient the carriers' own sign, and leave the Fermi level within 0.5 eV of the overlap. At 300, 600 and 900 K it is still rising at one of those limits. At 300, 600 and 900 K its coefficient is under 100 μV/K in size, so the carriers' own conduction of heat would leave a poor thermoelectric."]}, "run_times": {"this_property": ["r²SCAN+SOC single point with band energies, 3 runs (8 atoms, 9×9×9 k-mesh): from 14 s (bands at 28 k-points) to 21 s (bands at 96 k-points) on 16 vCPUs (AMD EPYC), summing to 51 s.", "BoltzTraP2, band interpolation and Boltzmann transport (8 atoms, 32 bands, 237 irreducible k-points): 12 s on 4 vCPUs (Intel Xeon).", "BoltzTraP2, band interpolation and search for valleys (8 atoms, 32 bands, 237 irreducible k-points): 3 s on 4 vCPUs (Intel Xeon).", "Together these used 15 vCPU-minutes."]}}